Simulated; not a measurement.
{"formula": "MgIrO4", "space_group": "Pnc2", "property": "altermagnetism and spin splitting", "method": {"name": "r²SCAN", "program": "dft", "known_error": "Its classing of a given order agreed with a second analysis for all 137 antiferromagnets in our tests, so it is as sure as the calculated order and structure."}, "notes": ["These values belong to the calculated collinear order, which may well not be the real one, and another order would have others.", "In the calculated order, spins are opposed in half of the Ir–Ir pairs at 3.56 Å and in all at 4.48 Å. The real crystal's pattern can be another.", "The values leave out spin–orbit coupling.", "The remaining notes are on the crystal's structure and ground state.", "Without a U, r²SCAN can turn an insulating oxide or halide with moments into a metal.", "The magnetic orders were compared without spin–orbit coupling, which is strong on Ir, and can change which is lowest.", "r²SCAN can give a metal moments that are too large, or that the real one lacks, and can choose the wrong order."], "caution": "The crystal's structure or ground state is in some doubt; see the notes after the results.", "values": {"is_altermagnet": false, "largest_spin_moment_within_a_sphere_μB": 0.76, "best_other_order_less_best_altermagnet_meV_per_magnetic_atom": -33}, "structure": {"cell": {"a": 5.171, "b": 4.481, "c": 5.521}, "sites": [["Mg", "2a", 0, 0, 0], ["Ir", "2b", 0.5, 0, 0.2959], ["O", "4c", 0.1894, 0.2141, 0.2828], ["O", "4c", 0.3434, 0.745, 0.542]], "relaxed_in": "r²SCAN", "starting_structure": "a calculated one from the Alexandria database"}, "ground_state": {"method": "r²SCAN", "program": "dft", "energy_above_hull_meV_per_atom": 53, "magnetic_order": "antiferromagnetic"}, "notes_on_the_results": {"notes": ["It isn't an altermagnet, since a translation takes one spin's atoms to the other's, which makes the two spins' bands the same at every k-point. Of the orders that were searched, the best altermagnet lies 33 meV per Ir higher. That compares the best order of each sort on the structure and k-points of the search's rougher runs, and so leaves out what each gains by relaxing.", "The remaining notes are on the crystal's structure and ground state.", "A non-collinear magnetic order, of which none was calculated, is likely to be lower.", "In its magnetic order, a distortion shifts atoms by up to 0.01 Å, which is averaged out in the structure that is given.", "Spin–orbit coupling takes the ground state's density of states at the Fermi level from 0.10 to 0.15 per eV per atom."]}}